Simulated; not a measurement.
{"formula": "Ba2BiGaO6", "space_group": "R-3m", "property": "refractive index and optical absorption", "method": {"name": "r²SCAN by independent particles, moved to HSE06's gap, without excitons, local fields, phonons or spin–orbit coupling", "program": "dft", "known_error": "In our tests on 54 crystals with direct gaps over 1.2 eV, it missed the refractive index measured below the gap by 3% on average, while Abbe numbers were about a quarter too high, and absorption near the edge was often only half the measured."}, "notes": ["If p, d or f levels of Bi form a band edge, spin–orbit coupling mixes them, which can brighten a weak or forbidden transition, though not one that parity forbids, and can shrink the spread between polarisations.", "The onsets share the error of HSE06's gap. In our tests on 31 oxides and halides of Zn, Cd, Ga, In, Ge, Sn or Sb, HSE06's gap was nearly always narrower than the measured one, by 0.55 eV on average."], "caution": "Some of these results are doubtful; see the notes after them.", "values": {"refractive_index_at_long_wavelengths": 2.09, "electronic_permittivity": 4.37, "refractive_index_at_589_nm": 2.2, "birefringence_at_long_wavelengths": 0.007, "birefringence_at_589_nm": 0.009, "abbe_number": null, "onset_of_direct_absorption_at_1_per_μm_eV": 2.59, "onset_above_band_gap_eV": 0.61, "onset_of_direct_absorption_at_10_per_μm_eV": 3.5, "direct_absorption_at_589_nm_per_μm": 0.0051, "efficiency_of_an_ideal_solar_cell_0.5_μm_thick_by_direct_absorption_percent": 9.0}, "structure": {"cell": {"a": 5.879, "c": 29.443}, "sites": [["Ba", "6c", 0, 0, 0.1311], ["Ba", "6c", 0, 0, 0.2851], ["Bi", "6c", 0, 0, 0.408], ["Ga", "3a", 0, 0, 0], ["Ga", "3b", 0, 0, 0.5], ["O", "18h", 0.1541, 0.8459, 0.4574], ["O", "18h", 0.1592, 0.8408, 0.0391]], "relaxed_in": "r²SCAN", "starting_structure": "a calculated one from the Alexandria database"}, "ground_state": {"method": "r²SCAN", "program": "dft", "energy_above_hull_meV_per_atom": 43, "magnetic_order": "none"}, "notes_on_the_results": {"notes": ["Every transition is moved up by 0.95 eV, which makes the least direct gap 1.99 eV, as in HSE06. That is also its band gap.", "The transition across r²SCAN's least direct gap, at Γ, is forbidden or nearly so: its Kane energy 2|p|²/m is under 0.01 eV. The first transition at that point whose mean Kane energy is 1 eV or more lies 0.60 eV higher.", "Direct absorption that is under 1 per μm, but can still matter in a thick piece, begins at the least direct gap of 1.99 eV.", "Some polarisation reaches 1 per μm at 2.58 eV, and at 2.70 eV all of them do, a spread of 0.12 eV. By axis, it is first reached at 2.58 eV across c and 2.70 eV along c.", "Up to 9 eV, the mean ε₂, smoothed by 0.1 eV, has peaks of 2.1 at 4.4 eV and 5.3 at 8.5 eV.", "Light of 589 nm lies above the direct gap, so the index there is the real part of a complex one, which we haven't tested and which can change fast with the wavelength. The mean index rises by 0.1667 from 656 to 486 nm, for an Abbe number of 7.2, which doesn't count, since the crystal absorbs at or near those wavelengths.", "Sunlight (AM1.5G) offers 14.9 mA/cm² above the band gap of 1.99 eV, of which a film 500 nm thick on a mirror, with no reflection at its front, absorbs 5.9. With only the radiative loss of a perfect absorber with that gap, a film's efficiency would be 9.0%.", "The remaining notes are on the crystal's structure and ground state.", "At its size, the gap in r²SCAN is typically 20 to 40% too narrow, by our tests, and can be under half the real one."]}, "run_times": {"this_property": ["HSE06 single point with band energies (20 atoms, 64 k-points, bands at 2 k-points): 71 s on 16 vCPUs (Intel Xeon).", "r²SCAN single point with independent-particle optics (20 atoms, 64 k-points, 167 bands, k·p interpolation between the k-points): 2.0 min on 4 vCPUs (Intel Xeon).", "r²SCAN single point with independent-particle optics (20 atoms, 64 k-points, 1 k-point for the optics, 47 empty bands): 39 s on 4 vCPUs (Intel Xeon).", "Together these used 30 vCPU-minutes."]}}